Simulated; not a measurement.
{"formula": "NbCoNiPt", "space_group": "Pmmm", "property": "altermagnetism and spin splitting", "method": {"name": "r²SCAN", "program": "dft", "known_error": "Its classing of a given order agreed with a second analysis for all 137 antiferromagnets in our tests, so it is as sure as the calculated order and structure."}, "notes": ["The values leave out spin–orbit coupling.", "The remaining notes are on the crystal's structure and ground state.", "r²SCAN puts the magnetic metals Cr, Fe and Co too low in energy beside many of their compounds, so one that has been made can seem unstable, most of all where that element is among its competing phases.", "r²SCAN can give a metal moments that are too large, or that the real one lacks, and can choose the wrong order."], "structure": {"cell": {"a": 3.639, "b": 3.767, "c": 3.879}, "sites": [["Nb", "1a", 0, 0, 0], ["Co", "1f", 0.5, 0.5, 0], ["Ni", "1d", 0.5, 0, 0.5], ["Pt", "1g", 0, 0.5, 0.5]], "relaxed_in": "r²SCAN", "starting_structure": "a calculated one from the Alexandria database"}, "values": {"is_altermagnet": false, "largest_spin_moment_within_a_sphere_μB": 1.15}, "ground_state": {"method": "r²SCAN", "program": "dft", "energy_above_hull_meV_per_atom": 82, "magnetic_order": "antiferromagnetic"}, "notes_on_the_results": {"notes": ["In the calculated order, spins are parallel out to 3.64 Å, and opposed in all of the Co–Co pairs at 3.77 Å and in all at 3.88 Å. The real crystal's pattern can be another.", "It isn't an altermagnet, since a translation takes one spin's atoms to the other's, which makes the two spins' bands the same at every k-point. None of the orders that were searched is one."]}}